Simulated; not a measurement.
{"formula": "NbI5", "space_group": "P-1", "property": "relaxed structure and ground state", "method": {"name": "r²SCAN", "program": "ABINIT 10.8.3", "in_general": "The crystal is relaxed with density functional theory in ABINIT, a plane-wave PAW code, using r²SCAN, a meta-GGA functional, with spin. DFT starts from a learned potential's guess (PET-MAD or PET-OMat) where that lies near the starting structure, and from the starting structure too where the guess goes far. A few collinear magnetic orders are tried wherever a moment survives, and the relaxation keeps the starting symmetry unless such an order lowers it. All this is at 0 K, for perfectly ordered crystals, without zero-point energy, spin–orbit coupling, a Hubbard U or long-range dispersion forces. ABINIT's PAW files are the JTH set, which was made with PBE.", "caveats": ["Spin–orbit coupling, which is left out, may narrow this gap. In our tests on 207 iodides, pooled over methods from PBE and r²SCAN to hybrids and G₀W₀, it took 0.2 eV off the gap in the median, and up to 0.5."]}, "values": {"volume_Å3_per_atom": 41.76, "density_g_per_cm3": 4.82, "formation_energy_eV_per_atom": -0.545, "band_gap_eV": 1.02, "least_direct_gap_eV": 1.12, "magnetic_order": "none"}, "structure": {"cell": {"a": 7.259, "b": 7.837, "c": 10.588, "alpha": 109.21, "beta": 91.11, "gamma": 116.08}, "sites": [["Nb", "2i", 0.1045, 0.2203, 0.222], ["I", "2i", 0.0758, 0.8171, 0.5654], ["I", "2i", 0.1227, 0.6172, 0.8496], ["I", "2i", 0.238, 0.1829, 0.956], ["I", "2i", 0.309, 0.0095, 0.2506], ["I", "2i", 0.4481, 0.5807, 0.3316]], "relaxed_in": "r²SCAN", "starting_structure": "a measured one from the Crystallography Open Database", "before_relaxation": {"space_group": "P-1", "cell": {"a": 6.977, "b": 7.591, "c": 10.322, "alpha": 109.07, "beta": 90.93, "gamma": 116.17}, "sites": [["Nb", "2i", 0.1066, 0.2243, 0.2242], ["I", "2i", 0.0781, 0.8134, 0.5585], ["I", "2i", 0.1271, 0.6116, 0.8508], ["I", "2i", 0.2483, 0.1893, 0.9545], ["I", "2i", 0.3154, 0.0051, 0.2512], ["I", "2i", 0.4618, 0.5921, 0.3364]]}}, "measured": ["Measured at an unlisted temperature: a = 6.977 Å, b = 7.591 Å, c = 10.322 Å, α = 109.07°, β = 90.93° and γ = 116.17° (Zeitschrift für Naturforschung B 35, 12, 1980; COD 7221145). The relaxed volume is 10.1% larger. In the measured cell, the relaxed fractional coordinates put every atom within 0.10 Å of its measured place."], "notes_on_the_results": {"notes": ["Relaxed NbI₅: space group P-1, 12 atoms in the primitive cell, 41.76 Å³ per atom, 4.82 g/cm³", "Neighbours: Nb has 6 I at 2.66 to 2.96 Å [NbI₆ octahedron, uneven bonds, angles 79 to 103°]. I1 has 1 Nb at 2.66 Å. I2 has 1 Nb at 2.71 Å. I3 has 2 Nb at 2.95 and 2.96 Å (101° apart). I4 has 1 Nb at 2.74 Å. I5 has 1 Nb at 2.66 Å.", "The strongest bonds, judged by their lengths, form separate Nb₂I₁₀ groups, and the shortest contact between those is I–I at 4.08 Å.", "Formation energy: −0.545 eV per atom, from bcc Nb (space group Im-3m) and solid I₂ (space group Cmce).", "Magnetism: no moments survive from a start with parallel spins.", "Band gap (r²SCAN): 1.02 eV, indirect, from a point near k = (0.15, −0.16, 0.05) to a point near k = (0.33, 0.14, −0.34). The least direct gap is 1.12 eV, at a point near k = (0.17, −0.1, 0). Spin–orbit coupling, which is left out, may narrow this gap. In our tests on 207 iodides, pooled over methods from PBE and r²SCAN to hybrids and G₀W₀, it took 0.2 eV off the gap in the median, and up to 0.5. Here k is in the reciprocal axes of the conventional cell."]}, "run_times": {"this_calculation": ["ABINIT, r²SCAN single point (12 atoms, 12 k-points, spin-polarised, light settings): 5.5 min on 16 vCPUs (Intel Xeon).", "The learned potential PET-OMat, finite-difference Hessian to precondition DFT's relaxation, 2 runs (12 atoms): 9 to 13 s each on 4 vCPUs (AMD EPYC).", "ABINIT, r²SCAN relaxation, 2 runs (12 atoms): 13 min (12 k-points, 5 steps) and 25 min (48 k-points, 3 steps) on 16 vCPUs (Intel Xeon).", "ABINIT, r²SCAN single point with band energies (12 atoms, 24 k-points, bands at 165 k-points): 12 min on 16 vCPUs (Intel Xeon).", "Together these used 15 vCPU-hours."]}}